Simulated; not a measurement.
{"formula": "P2O5", "space_group": "Fdd2", "property": "point defect", "of": {"defect": "interstitial Cu"}, "method": {"name": "r²SCAN supercell at one k-point, searched from several starting structures in PBEsol, relaxed in VASP, given its energies by single points in our DFT code, corrected for its size, and set against HSE06's band edges", "program": "VASP 6.6.1 for the supercells' structures, with our DFT code for their energies, our DFT code for the band edges and the permittivity, and pydefect 0.10.1 for the correction", "known_error": "This sort of defect wasn't checked systematically, but donors' levels deeper than 0.1 eV were 0.4 eV from measured ones on average, and anion vacancies' 0.6 eV; formation energies were 0.5 eV off for Schottky and Frenkel pairs, nearly all in halides, and a like calculation of neutral oxygen vacancies was 0.8 eV off. All those tests but the oxygen vacancies' had VASP's energies for the supercells, and not our DFT code's. The cells weren't relaxed again in our DFT code, which would usually change the energies only slightly. A capture's relaxation and emission peak are more sensitive to that."}, "notes": ["Charges from +3 to −1 were calculated, in a supercell of 84 atoms whose images lie 10.6 Å apart. There, at one mean-value k-point, away from Γ, VASP relaxed 16 defect structures with PBEsol, and then, with r²SCAN, the best at each charge that the defect held. A relaxation stops, often at its first step in the second functional, once it is predicted to gain under 4 meV more in the first or 8 meV in the second, and that gain is counted. One that runs out of steps may have up to 50 meV left. The size correction (after Kumagai and Oba) uses a static permittivity of 3.5 to 5.6 by axis.", "Where Cu has a partly filled d or f shell, its levels are less sure, since r²SCAN misplaces such a shell.", "The remaining notes are on the crystal's structure and ground state.", "A real form can lie above another if it is made at high pressure or temperature. DFT can also misrank two forms, as r²SCAN puts rutile above anatase, and hcp Co above bcc.", "The gap in r²SCAN is typically 20 to 30% too narrow, by our tests."], "caution": "Some of these results are doubtful; see the notes after them.", "structure": {"cell": {"a": 8.137, "b": 16.367, "c": 5.32}, "sites": [["P", "16b", 0.0802, 0.0753, 0], ["O", "8a", 0, 0, 0.1431], ["O", "16b", 0.0709, 0.3637, 0.4746], ["O", "16b", 0.0842, 0.3062, 0.0188]], "relaxed_in": "r²SCAN", "starting_structure": "a measured one from the Crystallography Open Database"}, "values": {"host_band_gap_eV": 7.62, "stable_charges": [2, 1, -1], "transition_levels": [{"charges": "+2/+1", "above_valence_band_eV": 2.17, "below_conduction_band_eV": 5.45}, {"charges": "+1/-1", "above_valence_band_eV": 5.04, "below_conduction_band_eV": 2.58}], "formation_energy_with_fermi_level_at_valence_band_top_eV": {"+3": -3.61, "+2": -4.51, "+1": -2.34, "0": 3.33, "-1": 7.75}, "formation_energy_with_fermi_level_in_mid_gap_eV": 1.47, "growth_for_these_energies": {"favours_the_defect": "most", "chemical_potentials_from_elements_at_0_K_eV": {"Cu": -0.16}, "in_equilibrium_with": ["solid CuP₂ from the Materials Project", "solid CuP₄O₁₁ from the Materials Project"]}, "unpaired_electrons": {"+2": 1, "+1": 0, "-1": 0}, "capture_of_a_carrier": {"charge_before": 2, "captures": "electron", "zero_phonon_line_eV": 5.45, "relaxation_energy_eV": 1.17, "mean_phonon_energy_meV": 83, "huang_rhys_factor": 14.0, "classical_barrier_to_nonradiative_capture_eV": 3.94, "emission_peak_if_radiative_eV": 4.29, "emission_width_at_300_K_eV": 0.76}}, "ground_state": {"method": "r²SCAN", "program": "our DFT code", "energy_above_hull_meV_per_atom": 7, "magnetic_order": "none"}, "notes_on_the_results": {"notes": ["Aligned by the mean electrostatic potential, HSE06's valence-band top lies 0.85 eV below r²SCAN's, and its conduction-band bottom 0.42 eV above r²SCAN's, whose gap is 6.34 eV with the supercell's settings. Unless it is said below, a deep level stays put while those edges move, so its depth changes by that edge's shift.", "The formation energies and levels are from single points in our DFT code with r²SCAN, at the same k-point, on the structures that VASP relaxed: the perfect cell's and the defect's at charges of +3, +2, +1, 0 and −1. The elements' energies are our DFT code's too, as the chemical potentials are. The structures, the spins, the orbitals that decide which states count and the relaxation that follows a capture are VASP's. So are r²SCAN's own gap and band edges above, and the energy by which the perfect crystal traps a carrier, which therefore compares only roughly with the energies here.", "The level (+1/−1) takes more than one electron at once (negative U), and there the charge 0 lies 0.62 eV higher.", "At a charge of +1, it has 4 O at 2.06 to 2.22 Å. At a charge of +2, with one unpaired electron and 73% of the atoms' spin on one Cu, it has 5 O at 1.97 to 2.34 Å. At a charge of −1, it has 4 O at 2.11 to 2.47 Å and 1 P at 2.17 Å, and one O atom has moved 1.3 Å away from it.", "From its element at 0 K, whatever else that would form, it costs 0.16 eV less.", "At a charge of +2 the defect can capture an electron from the conduction-band bottom, which frees 5.45 eV. The atoms then move, by 3.1 amu^½ Å in mass-weighted distance, and give 1.17 eV to phonons, so the emission peaks at 4.29 eV. Of that relaxation, 0.37 eV is the correction for the cell's size, mostly for the ions' polarisation beyond it. The motion and its forces are only those within the cell. By the forces that set off that motion, the phonons' mean energy is 83 meV, and so the Huang–Rhys factor is 14. That makes the band 0.73 eV wide at half its height in the cold, and 0.76 eV at 300 K. The two states' parabolas cross 3.9 eV up, which is the classical barrier to capture without light. Any error in HSE06's gap passes into these energies. Stiff modes rule the phonons' mean energy, so the Huang–Rhys factor is a lower bound. The electron is taken from its band's edge, though by this method it first traps itself in this crystal, by 1.80 eV, which would lower the zero-phonon line by as much. In our tests in GaN, this method's emission peaks were 0.15 to 0.9 eV too low.", "O₂ is taken as no richer than at 1000 K and 1 bar, and all else is at 0 K. With the Fermi level less than 2.34 eV above the valence-band top its energy is below zero, so it would form until it had pushed the Fermi level back.", "The size correction reaches 3.6 eV, so the energy at a charge of +3 and +2 is less sure. Each charge's spin was chosen at a k-point that splits degenerate levels, and in PBEsol unless another came close there, so a higher one may be the true one. Only its likeliest places were calculated, so a lower one may have been missed. Only the nearest neighbours are listed, so longer bonds may be left out. HSE06 often makes so wide a gap too narrow, by a few tenths of an eV or, in the widest, by over 2 eV, so levels may lie further from one edge or both than is given, and one just inside the true gap may be missed. The edges' error also passes into the formation energies of charged states, and of those with a shallow or localised carrier.", "The remaining notes are on the crystal's structure and ground state.", "The crystal lies 7 meV per atom above another structure of this formula, a measured one (COD 2003536) in space group Pnma, whose strongest bonds, judged by their lengths, form layers."]}, "run_times": {"this_property": ["Our DFT code, r²SCAN single point, 7 runs: from 12 s (14 atoms, 48 k-points) to 90 s (85 atoms, 1 k-point, spin-polarised, charged cell) on 4 vCPUs, summing to 6.1 min.", "Our DFT code, HSE06 single point with band energies (14 atoms, 32 k-points, bands at 1 k-point): 31 s on 16 vCPUs (AMD EPYC).", "Our DFT code, r²SCAN single point with band energies (14 atoms, 96 k-points, bands at 4 k-points): 17 s on 4 vCPUs (AMD EPYC).", "Our DFT code, r²SCAN DFPT Γ-point phonons, permittivity and Born charges with their ground state (14 atoms, 48 k-points, further k-points of its own for the field's response): 18 s on 16 vCPUs (AMD EPYC).", "pydefect, finite-size charge corrections, 21 runs: 2 to 3 s each on 4 vCPUs, summing to 45 s.", "Its runs, timed or not, include those on the perfect crystal, and any on an element, but not those behind its hull of competing phases."]}}